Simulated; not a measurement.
{"formula": "Ca5Cu2Ga", "space_group": "I4/mcm", "property": "optical response and colour of a metal", "method": {"name": "r²SCAN", "program": "dft", "known_error": "In our tests on 21 metals, its reflectance near 633 nm missed the measured one by 4 percentage points in the median, but by 19 to 28 in copper, TiN and AuAl₂, and in an earlier test by 38 in VN."}, "notes": ["The spectrum is that of independent particles, without local fields or spin–orbit coupling. The free electrons' damping isn't calculated, but taken as 0.1 eV. The transitions between bands are smeared by 0.1 eV, and their lifetimes, which would smooth peaks and dips, are left out.", "A reflectance is a flat surface's at normal incidence, and the colour is that of its mirror reflection in daylight. They and ε are means over polarisations. The film is free-standing and has that mean ε, and the sunlight is AM1.5G. The sphere is far smaller than the wavelength, and a value for a range is a mean over photon energy.", "r²SCAN puts the filled d bands of Cu too high, so any transitions from them begin too low, in a true metal by some tenths of an eV.", "The lowest plasmon is taken as the first energy at which ε₁ rises through zero with an ε₂ under 2, or under 5 if that zero is sharp. The strongest peak of energy loss can lie far higher. Over 8 eV ε₁ often grazes zero, so the plasmon can be many eV wide, and another zero could have counted. Its energy hasn't been tested against measurement."], "structure": {"cell": {"a": 7.744, "c": 14.64}, "sites": [["Ca", "4c", 0, 0, 0], ["Ca", "16l", 0.175, 0.675, 0.143], ["Cu", "8h", 0.3906, 0.8906, 0], ["Ga", "4a", 0, 0, 0.25]], "relaxed_in": "r²SCAN", "starting_structure": "a calculated one from the Alexandria database"}, "values": {"unscreened_plasma_energy_of_free_electrons_eV": 2.46, "polarisation_of_plasmon_and_onset": "none, as they are those of the mean ε", "lowest_plasmon_eV": 10.55, "interband_onset_eV": null, "reflectance_percent": {"450 nm": 62, "550 nm": 64, "633 nm": 65, "650 nm": 65}, "permittivity_at_633_nm": {"ε1": -9.0, "ε2": 11}, "interband_ε2": {"0.5 eV": 70, "0.75 eV": 43, "1 eV": 35, "1.25 eV": 28, "1.5 eV": 18, "2 eV": 11, "3 eV": 3.5, "5 eV": 3.5}, "plasmonic_quality_−ε1/ε2_at_633_nm": 0.81, "colour_CIELAB": {"L*": 84, "a*": -1, "b*": 2, "C*": 2}, "sunlight_absorbed_by_an_opaque_piece_percent": 34, "daylight_through_a_10_nm_film_percent": 40, "width_of_hyperbolic_range_eV": 0.0, "absorption_of_a_small_sphere_in_water_um2_per_um3": {"400 to 700 nm": 41, "700 to 1350 nm": 5.7}, "mean_interband_ε2_from_800_to_2500_nm": 36}, "ground_state": {"method": "r²SCAN", "program": "dft", "energy_above_hull_meV_per_atom": 6, "magnetic_order": "none"}, "notes_on_the_results": {"notes": ["The free electrons' plasma energy is 2.46 eV (2.5 across c and 2.4 along c). The mean ε₁ first rises through zero at 4.88 eV, but with an ε₂ of 3.0 that is too damped to count as a plasmon. With such a loss a zero counts only if its width is under a fifth of its energy, and this one's width is 1.80 eV. The lowest zero that is sharp, or has little loss, is the plasmon at 10.55 eV.", "Up to 8 eV, the mean ε₂ of the transitions between bands has a local peak of 3.8 at 5.2 eV. It is already over 1 at 0.3 eV, the lowest energy that is looked at, so no onset is given. A clear window, in which it stays under 1 just above the plasmon, is looked for only where the plasmon lies under 5 eV.", "At 633 nm, depending on the polarisation, it reflects 66% across c and 63% along c, a contrast of 2 points by the unrounded values.", "Between 0.5 and 5 eV, a small sphere of it in water absorbs with its most prominent peak at 3.28 eV, where its cross-section for each volume is 93 μm² per μm³ and ε is −2.6 + 3.1i for the polarisation that absorbs most. The sphere's plasmon needs ε₁ near −3.5 and a small ε₂.", "From 4.84 eV to 5.17 eV, ε₁ is negative for one polarisation and positive for another. But to count as hyperbolic it has to be larger in size than ε₂ in both, and no such range is 0.05 eV wide. Within that stretch it comes nearest at 5.04 eV, where ε is 0.38 + 3.5i across c and −0.40 + 3.9i along c."]}, "run_times": {"this_property": ["r²SCAN single point with independent-particle optics (16 atoms, 147 k-points, 273 bands, k·p interpolation between the k-points): 2.9 min on 4 vCPUs (AMD EPYC)."]}}